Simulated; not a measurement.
{"formula": "La2Pt4AlSi3", "space_group": "P-4m2", "property": "phonon-limited electrical resistivity", "method": {"name": "An attempt at harmonic phonons and their coupling to the electrons by linear response in PBEsol, with spin–orbit coupling", "program": "dft", "known_error": "In our tests on 16 heavy metals it gave 0.6 to 1.3 times the measured resistivities, and typically 0.85 times."}, "notes": ["The second relaxation has no spin–orbit coupling.", "It's in PBEsol since we don't run r²SCAN's linear response with spin–orbit coupling."], "structure": {"cell": {"a": 4.295, "c": 10.051}, "sites": [["La", "2g", 0, 0.5, 0.2516], ["Pt", "1a", 0, 0, 0], ["Pt", "1b", 0.5, 0.5, 0], ["Pt", "2g", 0, 0.5, 0.6301], ["Al", "1c", 0.5, 0.5, 0.5], ["Si", "1d", 0, 0, 0.5], ["Si", "2g", 0, 0.5, 0.8737]], "relaxed_in": "r²SCAN", "starting_structure": "a calculated one from the Alexandria database"}, "values": {"resistivity_300K_microohm_cm": null}, "ground_state": {"method": "r²SCAN", "program": "dft", "energy_above_hull_meV_per_atom": 0, "magnetic_order": "none"}, "notes_on_the_results": {"notes": ["No value is given. In PBEsol it has an imaginary harmonic phonon, of 2.4i meV at q = (0.25, 0.25, 0.5) in the reciprocal axes of the cell that is given. The crystal may distort, or be held by its atoms' own motion, or the functional may be wrong. A mode this small can also come from too few k-points. In that phonon, Pt has 75% of the atoms' mean square displacement and Si 24%. That displacement is 100% in the plane of a and b. Of the mean square motion between Pt and its nearest neighbours (Si and Al), 14% is along the bonds and the rest across them. The interpolated phonons have a larger imaginary one, of 3.4i meV, which may be a real instability or the interpolation's fault. For the linear response, the crystal was first relaxed again in PBEsol, where its volume is 2.1% smaller."]}, "run_times": {"this_property": ["PBEsol single point, 2 runs (10 atoms): 11 s (64 k-points) and 26 s (486 k-points) on 4 vCPUs (Intel Xeon).", "PBEsol relaxation (10 atoms, 196 k-points, 5 steps): 23 s on 4 vCPUs (Intel Xeon).", "PBEsol+SOC DFPT electron–phonon coupling with its ground state, Boltzmann resistivity and Eliashberg equations, completed despite an imaginary phonon (10 atoms, 216 k-points, 8-point q-mesh, 4,096-point fine k- and q-mesh): 3.0 h on 60 vCPUs (Intel Xeon).", "Together these used 180 vCPU-hours."]}}